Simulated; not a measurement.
{"formula": "Ti3CS3", "space_group": "P2_1/m", "property": "orbital make-up of the electronic states", "method": {"name": "r²SCAN, with Löwdin's projections of the states", "program": "our DFT code", "known_error": "In our tests on 61 crystals, our DFT code and VASP agreed within 0.05 eV on a centre and 1 point on a share nine times in ten, but another choice of orbitals often changes a share by 10 to 60% of itself, and typically moves a centre by 0.1 eV, or by 0.3 for an early metal's d and 0.7 for a metal's p."}, "notes": ["Our DFT code projects the states on free atoms' orbitals, made orthogonal by Löwdin's method, and our own script averages over energy, so counts and shares are approximate.", "A shell's centre is the mean energy of the middle 80% of its filled states, over all its element's atoms, and its marks are the means around their 10% and 90% points. Its count includes its share of the bonds, so a formally empty shell has one too.", "Energies are from the Fermi level, and states are counted down to −17 eV. A shell may have gaps between its marks, so its centre is a mean and needn't be a level. Weight in a distant band can pull a mark far out, and the centre too.", "Densities of states are of both spins, and are converged to about 5%, except beside narrow peaks and in dips. Those at the Fermi level are averaged over about 0.1 eV, so beside a steep edge they take in its tail.", "The rest of the states lies in shells that aren't named, such as most elements' outer s, or in no orbital, as between the atoms. Most metals' empty p shells aren't projected on, so their neighbours' counts and shares take in part of that weight."], "structure": {"cell": {"a": 6.842, "b": 3.29, "c": 9.484, "beta": 90.79}, "sites": [["Ti", "2e", 0.1, 0.25, 0.3895], ["Ti", "2e", 0.119, 0.25, 0.8446], ["Ti", "2e", 0.6763, 0.25, 0.3777], ["C", "2e", 0.1181, 0.25, 0.6215], ["S", "2e", 0.1318, 0.25, 0.1281], ["S", "2e", 0.6225, 0.25, 0.6259], ["S", "2e", 0.6308, 0.25, 0.1306]], "relaxed_in": "r²SCAN", "starting_structure": "a calculated one from the Alexandria database"}, "values": {"filled_shells": {"Ti 3d": {"electrons_per_atom": 2.7, "centre_eV": -3.22, "lower_mark_eV": null, "upper_mark_eV": -0.6}, "C 2p": {"electrons_per_atom": 3.4, "centre_eV": -3.65, "lower_mark_eV": -5.3, "upper_mark_eV": -2.6}, "S 3p": {"electrons_per_atom": 4.6, "centre_eV": -3.72, "lower_mark_eV": -5.7, "upper_mark_eV": -1.8}}, "states_at_the_fermi_level_per_eV_per_atom": 0.27, "mean_states_per_eV_per_atom_in_ranges_from_the_fermi_level": {"−1.5 to 0 eV": 0.26, "−0.3 to 0 eV": 0.23, "0 to 0.3 eV": 0.25, "0 to 1.5 eV": 0.55}, "shares_at_the_fermi_level_percent": {"Ti 3d": 85, "S 3p": 11, "C 2p": 1, "the rest": 2}, "states_at_the_fermi_level_per_eV_per_atom_of_its_element": {"Ti 3d": 0.54, "C 2p": 0.025, "S 3p": 0.07}}, "ground_state": {"method": "r²SCAN", "program": "our DFT code", "energy_above_hull_meV_per_atom": 50, "magnetic_order": "none"}, "notes_on_the_results": {"notes": ["Part of Ti 3d lies far down, among the s bands, which pull its lower mark down to −8.0 eV, so that isn't given as a value.", "Within 1.5 eV of the Fermi level the density of states, per eV and atom and averaged over about 0.1 eV, is highest (1.05) at the upper end of that range. Within 1.5 eV of the Fermi level it is lowest (0.22) at −1.10 eV."]}, "run_times": {"this_property": ["Our DFT code, r²SCAN single point with density of states (14 atoms, 220 k-points, 1,400-point k-mesh for the density of states): 41 s on 16 vCPUs (AMD EPYC)."]}}